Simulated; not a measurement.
{"formula": "Nb4GaB", "space_group": "P4/mcc", "property": "Bader charges", "method": {"name": "r²SCAN, with Bader's analysis of the density", "program": "our DFT code", "known_error": "In our tests on over 100 crystals, our DFT code's and VASP's mean charges of an element differed by 0.01 e in the median, and by about 0.3 e at most, in perchlorates, where our DFT code's match a calculation with all the electrons."}, "notes": ["A Bader charge is not an oxidation state: in a salt it's usually smaller, and in an alloy it also counts how the atoms share the space.", "Our own script averages the atoms' charges, and gives any maximum of the density on a bond between two like atoms of a non-metal or metalloid to those atoms.", "Electrons between the atoms, as in an electride, count as an atom's unless the density has a maximum there."], "structure": {"cell": {"a": 6.044, "c": 5.054}, "sites": [["Nb", "8m", 0.1835, 0.3606, 0], ["Ga", "2a", 0, 0, 0.25], ["B", "2c", 0.5, 0.5, 0.25]], "relaxed_in": "r²SCAN", "starting_structure": "a calculated one from the Alexandria database"}, "values": {"mean_charges_e": {"Nb": 0.61, "Ga": -0.95, "B": -1.48}, "mean_basin_volumes_Å3": {"Nb": 16.0, "Ga": 16.8, "B": 11.5}}, "ground_state": {"method": "r²SCAN", "program": "our DFT code", "energy_above_hull_meV_per_atom": 22, "magnetic_order": "none"}, "run_times": {"this_property": ["Our DFT code, r²SCAN single point with Bader charges (12 atoms, 448 k-points): 38 s on 4 vCPUs (AMD EPYC)."]}}